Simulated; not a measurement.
{"formula": "Sn2SeS", "space_group": "Pmc2_1", "property": "second-order optical susceptibility", "method": {"name": "r²SCAN perturbation theory to third order, for the electrons at low frequency with the ions held, on the structure from r²SCAN+rVV10", "program": "The DFT code, with our own scripts for the figures over directions", "known_error": "In our tests on CdTe, ZnGeP₂, GaAs and ZnO, whose gaps in r²SCAN are under 1.5 eV, the largest entries were 1.2, 1.2, 1.35 and 3.2 times those measured with infrared light (ZnO's by Zu et al., arXiv:2304.14532), and a smaller entry was far rougher."}, "notes": ["The response has local fields but no excitons, and keeps r²SCAN's own gap, which is about 1.0 eV on its k-mesh, though a mesh can miss the band edges.", "d is half of χ⁽²⁾, in Voigt's notation with x, y and z along a, b and c. Symmetry, and Kleinman's at low frequency, gives the entries that aren't listed, and all change sign in the inverted crystal.", "A powder's d is Kurtz and Perry's root mean square over orientations, which ignores phase matching. The largest d is a size, without its sign.", "Where a cation has a lone pair, as Pb, Bi and Sn can, r²SCAN can greatly overstate the polar distortion, as it did in PbTiO₃ and Sn₂P₂S₆.", "The values leave out spin–orbit coupling."], "caution": "The crystal's structure or ground state is in some doubt; see the notes after the results.", "structure": {"cell": {"a": 4.034, "b": 4.538, "c": 11.339}, "sites": [["Sn", "2a", 0, 0.1071, 0], ["Sn", "2b", 0.5, 0.3547, 0.2362], ["Se", "2a", 0, 0.2367, 0.7602], ["S", "2b", 0.5, 0.2631, 0.4642]], "relaxed_in": "r²SCAN+rVV10", "starting_structure": "a calculated one from the Materials Project"}, "values": {"powder_d_pm_per_V": 8.57, "largest_d_with_pump_and_harmonic_polarised_alike_pm_per_V": 17.6, "light_polarised_for_that_d": "along c", "d_pm_per_V": {"d33": 17.6, "d31": -9.61, "d32": -2.01}, "refractive_indices_for_light_polarised": {"along a": 3.842, "along b": 3.59, "along c": 3.73}, "miller_ratio_pm_per_V": 0.004}, "ground_state": {"method": "r²SCAN+rVV10", "program": "dft", "energy_above_hull_meV_per_atom": 5, "magnetic_order": "none"}, "notes_on_the_results": {"notes": ["Miller's ratio is the powder's d over the cube of the mean linear susceptibility. The run bounds its own numerical error at 0.07 pm/V in an entry of d.", "The remaining notes are on the crystal's structure and ground state.", "At its size, the gap in r²SCAN+rVV10 is typically 20 to 40% too narrow, by our tests, and can be under half the real one."]}, "run_times": {"this_property": ["r²SCAN DFPT Raman tensors and χ⁽²⁾ with their ground state (8 atoms, 60 k-points, 780-point k-mesh for the density and further k-points of its own for the field's response): 21 min on 16 vCPUs (Intel Xeon)."]}}